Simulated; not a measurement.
{"material": "amorphous ZnSnO₃", "defect": "Y in place of Sn", "method": "These results are calculated by density functional theory, in the hybrid HSE06 unless a key names another functional. The film is modelled by 6 periodic cells, with no surface, which were chosen from 8 for a low energy and a wide gap. First the learned potential PET-MAD-S 1.6 quenched them from the melt at about 60 K/ps, with springs to keep hot anions from pairing. r²SCAN then aged each by keeping whichever of over 100 local disturbances lowered it, and r²SCAN+rVV10 relaxed it to zero stress. Plain r²SCAN then relaxed its atoms once more. Each site is a random Sn atom of a cell. The film only relaxes about the defect, and isn't melted or annealed with it, so an impurity that was there during growth may be bonded otherwise. Our plane-wave PAW DFT code relaxed each charge at fixed volume and spin, first in r²SCAN (500 eV) from distorted starts and from the neighbouring charges' structures, and then in HSE06 (450 eV) from the best of those, at the k-point (¼, ¼, ¼), with Γ too for the band edges. Spin–orbit coupling and zero-point motion are left out. Charged cells have Kumagai and Oba's correction, and vertical levels that of Gake et al., both in our own code, with the film's dielectric constants from perturbation theory in r²SCAN, at Γ in one to three of its cells.", "known_error": "In our tests, mostly on vacancies, H and main-group guests in oxides and nitrides, a site's thermodynamic level in HSE06 moved by 0.05 eV in VASP at the same structures (root mean square), by 0.2 in a cell four times as large, and by 0.2 with 60% more starts, which moved a mean of six sites by 0.1. Most hardly moved, and a few by 1 eV or more. Those starts moved HSE06's vertical levels by 0.4 eV, and formation energies in both HSE06 and r²SCAN by 0.2, apart from two sites in Si₃N₄. Where we compared them, HSE06's gaps of such cells lay from about 1.5 eV under measured ones (SiO₂ and AlN) to about 1 over (Nb₂O₅), so whether a level near an edge is in a real film's gap isn't settled.", "check_against_measurements": "In HSE06, eleven vertical levels in amorphous oxides were 0.9 eV from measured absorption, photoemission and detrapping energies (root mean square), which misses our bar of 0.6, though an absorption also has the attraction that these leave out. The error in a change was 1.2 eV, against 2.1 for predicting none. HSE06's thermodynamic levels in two silicate glasses failed against redox potentials in melts: under 80% of pairs were in order, and changes were worse than predicting none. A melt compensates each charge and these cells don't, and the errors follow the defect's charge, by about 1 eV for each unit.", "definitions": "A level is the Fermi level at which two relaxed charges are equal in energy, whatever barrier lies between them. A vertical level keeps the atoms of its first charge, and has no attraction between electron and hole. Each method's edges are its own highest filled and lowest empty levels of the same cell with nothing added. They can be tail states, and they and the film's own traps can lie on the miscoordinated atoms that a fast quench leaves. U is the level at which a charge gains an electron less that at which it loses one. It is given only at sites where every carrier is on or beside the defect, and the spin on the Y changes in both steps with no bond between anions made or broken, so its mean needn't be the difference of the mean levels. A carrier counts as spread if under about half of it lies in a sphere of 15 atoms' volume. So small a cell can't hold a shallow, hydrogen-like state. A state with no unpaired electron is spin-restricted. Each method has its own state of each charge, which is the lowest that it found, except that one with a spread carrier has to be 0.7 eV lower to count, and one with a carrier trapped elsewhere 0.5 eV. Charges that weren't tried can be lower, as the film itself can trap further carriers. A bond is any contact within 0.45 Å of the covalent radii's sum that no third atom bridges at over 80°. Formation energies have the Fermi level at the method's own valence edge, and exchange atoms with hcp Y and grey Sn. They leave out what the glass itself gained, where undoing the defect shows a gain. If the Y held all the change, its formal valence would be the charge plus 4.", "charges_tried": ["0", "−1"], "sites": 6, "levels": [{"charges": "0/−1", "above_valence_edge_in_hse06_ev": {"mean": 0.96, "standard_deviation": 0.13, "sites": 6}, "below_conduction_edge_in_hse06_ev": {"mean": 1.54, "standard_deviation": 0.16, "sites": 6}, "above_valence_edge_by_site_in_hse06_ev": [1.06, 0.75, 1.05, 1.09, 0.84, 0.97], "above_valence_edge_where_all_carriers_are_on_or_beside_the_defect_in_hse06_ev": {"mean": 0.94, "standard_deviation": 0.14, "sites": 5}, "above_valence_edge_in_r2scan_ev": {"mean": 0.2, "standard_deviation": 0.14, "sites": 6}, "notes_on_hse06": ["At 5 of the 6 sites the spin changes on the atoms beside the Y, and hardly on the Y itself.", "At 1 of the 6 sites a carrier lies mainly on the film's atoms beyond the defect's first neighbours at charge 0, in a trap that the film has anyway or that the defect made."]}], "vertical_levels": [{"from_charge": "0", "to_charge": "−1", "above_valence_edge_in_hse06_ev": {"mean": 2.52, "standard_deviation": 0.26, "sites": 5}, "below_conduction_edge_in_hse06_ev": {"mean": 0.01, "standard_deviation": 0.27, "sites": 5}, "above_valence_edge_by_site_in_hse06_ev": [null, 2.27, 2.9, 2.65, 2.3, 2.46], "notes_on_hse06": ["At 1 of the 6 sites there is no value, as a carrier lay away from the defect, the orbital nearest the gap wasn't the defect's, the changed state wasn't found on it, or a calculation failed. The mean leaves such sites out.", "At 2 of the 6 sites it lies within the conduction band."]}], "states_in_hse06": [{"charge": "0", "sites_by_where_its_carriers_lie": {"on or beside the defect": 5, "some trapped elsewhere in the film": 1}, "sites_where_it_is_the_lowest_of_the_charges_tried_somewhere_in_the_gap": 6, "sites_by_unpaired_electrons": {"1": 6}, "sites_by_element_with_most_spin": {"O": 6}, "the_guests_spin_and_bonds_are_of": "the 5 of these sites with no carrier elsewhere", "spin_on_the_added_Y_where_the_state_has_unpaired_electrons": {"mean": 0.0, "standard_deviation": 0.0, "sites": 5}, "bonds_of_the_added_Y": {"O": {"mean_number": 6.2, "mean_length_angstrom": 2.31}}, "formation_energy_in_r2scan_ev": {"mean": -3.22, "standard_deviation": 0.3, "sites": 6}}, {"charge": "−1", "sites_where_it_is_the_lowest_of_the_charges_tried_somewhere_in_the_gap": 6, "sites_by_unpaired_electrons": {"0": 6}, "bonds_of_the_added_Y": {"O": {"mean_number": 6.0, "mean_length_angstrom": 2.28}}, "formation_energy_in_r2scan_ev": {"mean": -3.02, "standard_deviation": 0.3, "sites": 6}}], "film": {"cells": 6, "atoms_in_a_cell": {"O": 63, "Sn": 21, "Zn": 21}, "atoms_of_all_its_cells_by_number_of_bonds_in_r2scan": {"O": {"2": 3, "3": 251, "4": 124}, "Sn": {"4": 1, "5": 35, "6": 90}, "Zn": {"3": 5, "4": 87, "5": 31, "6": 3}}, "density_in_r2scan_rvv10_g_per_cm3": 6.31, "static_dielectric_constant_in_r2scan": 15.21, "electronic_dielectric_constant_in_r2scan": 4.31, "gap_in_hse06_ev": 2.5, "gap_in_r2scan_ev": 1.29, "cells_found_to_trap_one_hole_stably_with_nothing_added_in_hse06": "6 of 6", "level_of_that_hole_above_valence_edge_in_hse06_ev": {"mean": 0.72, "standard_deviation": 0.16, "sites": 6}, "cells_found_to_trap_one_electron_stably_with_nothing_added_in_hse06": "0 of 6"}, "run_times": ["a batch of r²SCAN relaxations in our DFT code, 57 runs (105 atoms): 14 to 777 s each on 16 vCPUs (AMD EPYC).", "a batch of r²SCAN single points in our DFT code, 6 runs (105 atoms): 11 to 14 s each on 16 vCPUs (AMD EPYC).", "a batch of HSE06 relaxations in our DFT code, 28 runs (105 atoms): 83 to 1,811 s each on 16 vCPUs (AMD EPYC).", "a batch of HSE06 single points in our DFT code, 11 runs (105 atoms): 33 to 110 s each on 16 vCPUs (AMD EPYC)."]}